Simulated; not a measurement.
{"formula": "YInSeS", "space_group": "P-6m2", "property": "spin–orbit splittings at the band edges", "method": {"name": "r²SCAN with spin–orbit coupling", "program": "dft", "known_error": "In our tests on 11 semiconductors with no atom heavier than tellurium, r²SCAN's split-off energies were typically 5% under the measured ones (in Carrier and Wei, arXiv:cond-mat/0403409), while its gaps are usually too narrow, and its spin splittings have had only one test against measurement (Sakano et al., arXiv:1205.3005)."}, "notes": ["The bands, and so the gap, were made self-consistent with spin–orbit coupling, with no atom moved."], "caution": "The crystal's structure or ground state is in some doubt; see the notes after the results.", "values": {"r²SCAN_gap_without_the_coupling_eV": 0.97, "r²SCAN_gap_with_the_coupling_eV": 0.91, "valence_top_at": "Γ", "conduction_bottom_at": "K", "valence_spin_splitting_meV": 0, "valence_spin_splitting_coefficient_α_eV_Å": "under 0.05", "conduction_spin_splitting_meV": 76}, "structure": {"cell": {"a": 4.017, "c": 15.207}, "sites": [["Y", "2g", 0, 0, 0.2426], ["In", "1c", "1/3", "2/3", 0], ["In", "1f", "2/3", "1/3", 0.5], ["Se", "2h", "1/3", "2/3", 0.3517], ["S", "2i", "2/3", "1/3", 0.1453]], "relaxed_in": "r²SCAN+rVV10", "starting_structure": "a calculated one from the Open Quantum Materials Database"}, "ground_state": {"method": "r²SCAN+rVV10", "program": "dft", "energy_above_hull_meV_per_atom": 73, "magnetic_order": "none"}, "notes_on_the_results": {"notes": ["Without the coupling, neither edge is a threefold level that lies clear of the other bands, so no split-off energy is given.", "Spins at the valence edge: the band's two branches lie within 1 meV of each other. Near Γ they have no splitting that is linear in k, or one with a coefficient under 0.05 eV Å.", "Spins at the conduction edge: the band's two branches lie 76 meV apart, with their spins along [0 0 1]. The edge is a valley away from the k-points at which time reversal makes them meet, so it has no linear coefficient. Of such points the band comes nearest to the edge at M, 180 meV higher, near which its branches part by 2αk, with α of 0.16 eV Å along [0 1 0] and next to nothing across it.", "The remaining notes are on the crystal's structure and ground state.", "At its size, the gap in r²SCAN+rVV10 is typically 20 to 40% too narrow, by our tests, and can be under half the real one."]}, "run_times": {"this_property": ["r²SCAN single point, 2 runs (8 atoms): 9 s (72 k-points) and 14 s (243 k-points) on 4 vCPUs (AMD EPYC).", "r²SCAN single point with band energies, 2 runs (8 atoms, 128 k-points): 14 s (bands at 27 k-points) and 20 s (bands at 79 k-points) on 4 vCPUs (AMD EPYC).", "r²SCAN+SOC single point with band energies (8 atoms, 98 k-points, with a search for the band edges over many further k-points): 22 s on 16 vCPUs (AMD EPYC).", "Together these used 9.7 vCPU-minutes."]}}